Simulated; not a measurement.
{"formula": "Mg3Cd", "space_group": "P6_3/mmc", "property": "relaxed structure and ground state", "method": {"name": "rVV10", "program": "VASP 6.6.1", "in_general": "The crystal is relaxed with density functional theory in VASP, a plane-wave PAW code, using rVV10, a nonlocal van der Waals functional, with spin. DFT starts from a learned potential's guess (PET-MAD or PET-OMat) where that lies near the starting structure, and from the starting structure too where the guess goes far. A few collinear magnetic orders are tried wherever a moment survives, and the relaxation keeps the starting symmetry unless such an order lowers it. All this is at 0 K, for perfectly ordered crystals, without zero-point energy, spin–orbit coupling or a Hubbard U. VASP gives the energies, forces and stresses, and our own optimiser moves the atoms and the cell, with the stress corrected for the finite cutoff."}, "structure": {"cell": {"a": 6.287, "c": 5.1}, "sites": [["Mg", "6h", 0.833, 0.666, 0.25], ["Cd", "2c", "1/3", "2/3", 0.25]], "relaxed_in": "rVV10", "starting_structure": "a calculated one from the Materials Project", "before_relaxation": {"space_group": "P6_3/mmc", "cell": {"a": 6.3, "c": 4.947}, "sites": [["Mg", "6h", 0.8325, 0.665, 0.25], ["Cd", "2c", "1/3", "2/3", 0.25]]}}, "values": {"volume_Å3_per_atom": 21.82, "density_g_per_cm3": 3.53, "formation_energy_eV_per_atom": -0.07, "band_gap_eV": 0.0, "magnetic_order": "none"}, "notes_on_the_results": {"notes": ["Relaxed Mg₃Cd: space group P6_3/mmc, 8 atoms in the primitive cell, 21.82 Å³ per atom, 3.53 g/cm³", "Neighbours: Mg has 4 Cd (2 at 3.13 and 2 at 3.14 Å) and 8 Mg (4 at 3.13, 2 at 3.14 and 2 at 3.15 Å) [anticuboctahedron]. Cd has 12 Mg (6 at 3.13 and 6 at 3.14 Å) [anticuboctahedron].", "Formation energy: −0.070 eV per atom, from hcp Mg (space group P6_3/mmc) and hcp Cd (space group P6_3/mmc).", "Magnetism: no moments survive from a start with parallel spins.", "Band gap (rVV10): none, so it is a metal. The density of states at the Fermi level, averaged over about 0.1 eV, is 0.35 per eV per atom."]}, "run_times": {"this_calculation": ["VASP, rVV10 single point, 2 runs (8 atoms): 37 s (36 k-points, spin-polarised, light settings) and 79 s (392 k-points) on 16 vCPUs (AMD EPYC).", "The learned potential PET-OMat, finite-difference Hessian to precondition DFT's relaxation, 2 runs (8 atoms): 8 to 9 s each on 4 vCPUs (AMD EPYC).", "VASP, rVV10 relaxation, 2 runs (8 atoms, 4 steps): 2.4 min (150 k-points) and 2.9 min (392 k-points) on 16 vCPUs (AMD EPYC).", "VASP, rVV10 single point with band energies (8 atoms, 392 k-points, bands at 92 k-points): 1.7 min on 16 vCPUs (Intel Xeon).", "Together these used 2.4 vCPU-hours."]}}